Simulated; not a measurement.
{"formula": "ErCo2B2", "space_group": "I4/mmm", "property": "phonon-limited electrical resistivity", "method": {"name": "Harmonic phonons and their coupling to the electrons by linear response in r²SCAN, without spin–orbit coupling, and then the Boltzmann equation, whose result our own script scales to the converged plasma energy", "program": "our DFT code", "known_error": "In our tests it gave 0.35 to 1.6 times the measured resistivities of 37 compounds, and typically 0.85 times, but no crystal in those tests has 4f moments."}, "notes": ["The mesh of phonons stands for a supercell 14 Å wide. The electrons' smearing of 0.4 eV, with which the phonons were calculated, can hide a weak charge-density wave. For the sums over the Fermi surface, the phonons and their coupling were interpolated onto a much denser mesh.", "The resistivity that is given without an axis is the inverse of the conductivity's mean over directions, the mean free path is a mean too, and the plasma energy a root mean square.", "The 4f moments of Er, which would scatter the carriers too, are left out.", "In our tests on 20 superconductors, λ in r²SCAN was typically 1.5 times the value inferred from experiment.", "The remaining notes are on the crystal's structure and ground state.", "Er is calculated as trivalent, with its 4f electrons held in the core, so their moment and levels are left out. Its PAW file is pslibrary's, regenerated with an added f projector that was set by agreement with VASP."], "caution": "Some of these results are doubtful; see the notes after them.", "structure": {"cell": {"a": 3.518, "c": 9.193}, "sites": [["Er", "2a", 0, 0, 0], ["Co", "4d", 0, 0.5, 0.25], ["B", "4e", 0, 0, 0.3501]], "relaxed_in": "r²SCAN", "starting_structure": "a calculated one from the Materials Project"}, "values": {"resistivity_300K_microohm_cm": 13, "resistivity_by_axis_300K_microohm_cm": {"a": 15, "c": 9.6}, "resistivity_rise_300K_percent_per_K": 0.43, "resistivity_77K_microohm_cm": 1.3, "resistivity_of_8nm_wire_along_best_of_three_axes_300K_microohm_cm": 21, "current_weighted_mean_free_path_300K_nm": 12, "drude_lifetime_300K_fs": 19, "electronic_thermal_conductivity_by_wiedemann_franz_300K_W_per_m_K": 59, "plasma_energy_eV": 4.6, "plasma_energy_by_axis_eV": {"a": 4.1, "c": 5.4}, "root_mean_square_fermi_speed_1e6_m_per_s": 0.55, "states_of_both_spins_at_fermi_level_per_eV_per_atom": 0.3, "electron_phonon_coupling_lambda": 0.25, "transport_electron_phonon_coupling": 0.26, "phonon_energy_below_which_half_of_the_transport_coupling_lies_meV": 27, "phonon_energy_below_which_half_of_the_resistivity_at_77K_lies_meV": 14}, "ground_state": {"method": "r²SCAN", "program": "our DFT code", "energy_above_hull_meV_per_atom": 0, "magnetic_order_without_4f_moments": "none"}, "notes_on_the_results": {"notes": ["In μΩ cm, the resistivity is 1207 times the transport coupling, λ_tr, over the square of the plasma energy in eV, times 0.84 for how fully 300 K excites the phonons, and times 0.97 for the rest: the current favours the states that scatter least, and the bands change within kT of the Fermi level. The rise with temperature and the value at 77 K are by Ziman's formula, which at 77 K lay 10 to 80% above the full Boltzmann equation in our tests.", "The wire is a square one along c, the best of three directions at right angles, whose walls scatter every electron diffusely. Wires in other directions may differ: in our two tests on cubic metals, they gave up to 7% more in NiAl, and about twice as much in ReO₃.", "The mean free path isn't scaled to the converged plasma energy, and its convergence with the mesh for the Fermi surface wasn't checked. With an eighth of the points on the mesh for the Fermi surface, the resistivity comes out within 1%, and the wire's differs by under 1%. The full mesh's density of states is within 3% of the converged one. The phonons' own mesh wasn't refined. At q = (0.5, 0, 0.5) in the reciprocal axes of the cell that is given, where a distortion would double the primitive cell, the phonons are merely interpolated, so an instability there could be missed.", "The remaining notes are on the crystal's structure and ground state.", "Learned potentials relaxed some other structures of this formula and put them higher, and DFT didn't calculate them, so one may still be lower."]}, "run_times": {"this_property": ["Our DFT code, r²SCAN single point, 2 runs (5 atoms): 4 s (147 k-points) and 5 s (1,600 k-points) on 4 vCPUs (AMD EPYC).", "Our DFT code, r²SCAN relaxation (5 atoms, 800 k-points, 2 steps): 6 s on 4 vCPUs (AMD EPYC).", "Our DFT code, r²SCAN DFPT electron–phonon coupling with its ground state, Boltzmann resistivity and Eliashberg equations (5 atoms, 256 k-points, 32-point q-mesh, 6,912-point fine k- and q-mesh): 31 min on 16 vCPUs (Intel Xeon).", "Together these used 8.3 vCPU-hours."]}}